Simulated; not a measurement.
{"formula": "Ba2IrNSe", "space_group": "P4/mmm", "property": "band gap", "method": {"name": "HSE06, without phonons or spin–orbit coupling, but for the values that name the coupling", "program": "dft", "known_error": "In our tests HSE06 closed several narrow gaps, of up to 0.3 eV, and an optical one of 0.75 eV. A zero can also be false where the real crystal has a lower symmetry."}, "notes": ["The calculation keeps the crystal's symmetry, so it could miss a gap that needs orbitals or charges to order, or atoms to pair."], "structure": {"cell": {"a": 5.748, "c": 3.763}, "sites": [["Ba", "2e", 0, 0.5, 0.5], ["Ir", "1a", 0, 0, 0], ["N", "1b", 0, 0, 0.5], ["Se", "1c", 0.5, 0.5, 0]], "relaxed_in": "r²SCAN+rVV10", "starting_structure": "a calculated one from the Alexandria database"}, "values": {"band_gap_eV": 0.0, "band_gap_with_spin_orbit_eV": 0.0}, "ground_state": {"method": "r²SCAN+rVV10", "program": "dft", "energy_above_hull_meV_per_atom": 88, "band_gap_eV": 0.0, "band_gap_with_spin_orbit_eV": 0.0, "magnetic_order": "none"}, "notes_on_the_results": {"notes": ["When HSE06 is made self-consistent with spin–orbit coupling, there is still no gap."]}, "run_times": {"this_property": ["HSE06 single point with band energies (5 atoms, 175 k-points, bands at 10 k-points): 16 s on 16 vCPUs (AMD EPYC).", "HSE06 single point (5 atoms, 175 k-points): 10 s on 16 vCPUs (AMD EPYC).", "r²SCAN+SOC single point with band energies (5 atoms, 192 k-points, with a search for the band edges over many further k-points): 9 s on 16 vCPUs (AMD EPYC).", "HSE06+SOC single point with band energies (5 atoms, 175 k-points, bands at 5 k-points): 83 s on 16 vCPUs (AMD EPYC).", "r²SCAN single point, 2 runs (5 atoms): 5 s (72 k-points) and 13 s (648 k-points) on 4 vCPUs (Intel Xeon).", "r²SCAN single point with band energies (5 atoms, 350 k-points, bands at 165 k-points): 13 s on 4 vCPUs (Intel Xeon).", "Together these used 34 vCPU-minutes."]}}